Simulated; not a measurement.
{"formula": "Nb4AlC3", "space_group": "P6_3/mmc", "property": "relaxed structure and formation energy", "method": {"name": "r²SCAN", "program": "dft", "known_error": "On alloys and other crystals with few anions or none in our tests, it missed measured formation enthalpies by 0.05 eV per atom and volumes by 1.5% on average. Its competing phases and elements may have used one too. Put on one zero, their energies agreed within 0.13 meV per atom in nine of ten, but about one magnetic run in fifty ended in another state."}, "notes": ["A learned potential took the relaxation's first steps, and DFT finished it. No distortion of lower symmetry was looked for, except any that an order of spins or orbitals brings, so the crystal may be unstable against one.", "The hull is built from a list of measured and predicted phases of these elements, in the same method. Most of those were relaxed by a learned potential and then loosely by DFT, which in a few left the potential's cell as it was.", "In our tests the cohesive energies of 22 transition metals missed by 0.4 eV per atom on average, and a compound carries its elements' errors in proportion.", "The states at the Fermi level are averaged over about 0.1 eV.", "A label such as Nb1 counts that element's sites, in the structure's order.", "The formation energy is relative to bcc Nb, fcc Al and graphite.", "Our list of phases has no other structure of this formula, so none was compared."], "structure": {"cell": {"a": 3.142, "c": 24.278}, "sites": [["Nb", "4e", 0, 0, 0.157], ["Nb", "4f", "1/3", "2/3", 0.0551], ["Al", "2c", "1/3", "2/3", 0.25], ["C", "2a", 0, 0, 0], ["C", "4f", "1/3", "2/3", 0.6083]], "relaxed_in": "r²SCAN", "before_relaxation": {"source": "a calculated one from the Materials Project", "space_group": "P6_3/mmc", "cell": {"a": 3.16, "c": 24.365}, "sites": [["Nb", "4e", 0, 0, 0.1572], ["Nb", "4f", "1/3", "2/3", 0.0552], ["Al", "2c", "1/3", "2/3", 0.25], ["C", "2a", 0, 0, 0], ["C", "4f", "1/3", "2/3", 0.6087]]}}, "values": {"formation_energy_eV_per_atom": -0.651, "energy_above_hull_meV_per_atom": 12, "cohesive_energy_eV_per_atom": 7.17, "band_gap_eV": 0.0, "states_at_fermi_level_per_eV_per_atom": 0.28, "unenhanced_sommerfeld_coefficient_mJ_per_K2_per_mol_of_atoms": 0.66, "density_g_per_cm3": 6.95, "volume_Å3_per_atom": 12.97, "magnetic_order": "none", "dimensions_of_bonding": 3, "is_polar": false, "nearest_neighbours_Å": {"Nb–C": 2.17, "Nb–Al": 2.9}, "neighbours": {"Nb1": "3 C at 2.17 Å, 3 Al at 2.90 Å and 9 Nb (3 at 3.07 and 6 at 3.14 Å)", "Nb2": "6 C (3 at 2.23 and 3 at 2.25 Å) and 12 Nb (3 at 3.07, 6 at 3.14 and 3 at 3.23 Å) [NbC₆ octahedron]", "Al": "6 Nb at 2.90 Å and 6 Al at 3.14 Å [anticuboctahedron]", "C1": "6 Nb at 2.25 Å", "C2": "6 Nb (3 at 2.17 and 3 at 2.23 Å)"}, "lowest_mixture_of_other_formulas": [{"formula": "Nb6C5", "space_group": "P3_112", "share_of_atoms": 0.809, "formation_energy_eV_per_atom": -0.702, "structure_is_by_analogy": true}, {"formula": "NbAl3", "space_group": "I4/mmm", "share_of_atoms": 0.147, "formation_energy_eV_per_atom": -0.481, "structure_is_from": "the Materials Project"}, {"formula": "Nb3Al2C", "space_group": "P4_132", "share_of_atoms": 0.044, "formation_energy_eV_per_atom": -0.555, "structure_is_from": "the Materials Project"}], "energy_above_that_mixture_meV_per_atom": 12}, "measured": ["The measured isotropic shear modulus is 127 GPa (quoted by Downes et al., Chemistry of Materials, 2026).", "The measured isotropic Young's modulus is 306 GPa (quoted by Downes et al., Chemistry of Materials, 2026).", "The measured hardness is 2.6 GPa, a Vickers hardness, under 200 N, by indentation, on a polycrystal (Hu et al., Sintering of Ceramics – New Emerging Techniques, 2012).", "The measured heat capacity is 19.75 J/(K·mol of atoms), at room temperature (Hu et al., Sintering of Ceramics – New Emerging Techniques, 2012).", "Measured: band gap 0 eV (Ti4AlN3 type, metallic, no gap).", "Measured: density 6.98 g/cm³.", "Measured: density 7 g/cm³ (413 MAX phase).", "Measured: density 7.06 g/cm³ (theoretical density from lattice parameters)."], "notes_on_the_results": {"notes": ["Through its 3 C, Nb1 shares edges with 3 Nb, and corners with 9 Nb (Nb–C–Nb 93 to 178°). Through its 6 C, Nb2 shares edges with 12 Nb, and corners with 6 Nb (Nb–C–Nb 178 to 180°). That count leaves out Al.", "The relaxed crystal is itself among the listed phases, one from the Materials Project, and the Materials Project or the COD lists a sample in its space group.", "No lower state came from starting with parallel spins.", "Its electrons could fill whole bands, but these overlap the next by at least 1.51 eV."]}, "run_times": {"relaxation_and_ground_state": ["r²SCAN single point, 5 runs (16 atoms): from 6 s (242 k-points, light settings) to 22 s (512 k-points) on 4 vCPUs, summing to 65 s.", "r²SCAN relaxation (16 atoms, 288 k-points, 5 steps): 24 s on 4 vCPUs (Intel Xeon 6975P-C).", "r²SCAN single point with band energies (16 atoms, 294 k-points, bands at 116 k-points): 24 s on 4 vCPUs (Intel Xeon 6975P-C).", "Together these used 7.5 vCPU-minutes."]}}